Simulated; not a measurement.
{"formula": "Sc5Ru4Ge", "space_group": "P4/mmm", "property": "relaxed structure and formation energy", "method": {"name": "r²SCAN", "program": "dft", "known_error": "On alloys and other crystals with few anions or none in our tests, it missed measured formation enthalpies by 0.05 eV per atom and volumes by 1.5% on average. Its competing phases and elements may have used any of our builds. Put on one zero, their energies agreed within 0.13 meV per atom in nine of ten, but about one magnetic run in fifty ended in another state."}, "notes": ["A learned potential took the relaxation's first steps, and DFT finished it. No distortion of lower symmetry was looked for, except any that an order of spins or orbitals brings, so the crystal may be unstable against one.", "The hull is built from a list of measured and predicted phases of these elements, in the same method. Most of those were relaxed by a learned potential and then loosely by DFT, which in a few left the potential's cell as it was.", "In our tests the cohesive energies of 22 transition metals missed by 0.4 eV per atom on average, and a compound carries its elements' errors in proportion.", "The states at the Fermi level are averaged over about 0.1 eV.", "A label such as Sc1 counts that element's sites, in the structure's order.", "The formation energy is relative to hcp Sc (ferromagnetic in r²SCAN, unlike the real metal; the moments lower that metal by about 40 meV per Sc atom), hcp Ru and diamond Ge.", "Our list of phases has no other structure of this formula, so none was compared."], "values": {"formation_energy_eV_per_atom": -0.646, "energy_above_hull_meV_per_atom": 25, "cohesive_energy_eV_per_atom": 5.57, "band_gap_eV": 0.0, "states_at_fermi_level_per_eV_per_atom": 0.51, "unenhanced_sommerfeld_coefficient_mJ_per_K2_per_mol_of_atoms": 1.19, "density_g_per_cm3": 6.97, "volume_Å3_per_atom": 16.72, "magnetic_order": "none", "dimensions_of_bonding": 3, "is_polar": false, "nearest_neighbours_Å": {"Sc–Ru": 2.7, "Sc–Ge": 2.86}, "neighbours": {"Sc1": "8 Ru at 2.80 Å and 6 Sc (2 at 3.13 and 4 at 3.25 Å)", "Sc2": "8 Ru (4 at 2.76 and 4 at 2.84 Å) and 6 Sc (1 at 3.09, 1 at 3.13 and 4 at 3.25 Å)", "Sc3": "4 Ru at 2.70 Å, 4 Ge at 2.86 Å and 6 Sc (1 at 3.09, 4 at 3.25 and 1 at 3.43 Å)", "Ru1": "8 Sc (4 at 2.76 and 4 at 2.80 Å) and 6 Ru (1 at 3.20, 1 at 3.21 and 4 at 3.25 Å)", "Ru2": "8 Sc (4 at 2.70 and 4 at 2.84 Å), 1 Ge at 3.13 Å and 5 Ru (1 at 3.20 and 4 at 3.25 Å)", "Ge": "8 Sc at 2.86 Å and 2 Ru at 3.13 Å"}, "shortest_distances_of_other_pairs_Å": {"Ge–Ge": 3.25}, "lowest_mixture_of_other_formulas": [{"formula": "Sc6Ru5Ge", "space_group": "Immm", "share_of_atoms": 0.939, "formation_energy_eV_per_atom": -0.658, "structure_is_from": "Alexandria"}, {"formula": "Sc5Ge3", "space_group": "P6_3/mcm", "share_of_atoms": 0.035, "formation_energy_eV_per_atom": -0.919, "structure_is_from": "the Materials Project"}, {"formula": "ScRuGe", "space_group": "P-62m", "share_of_atoms": 0.026, "formation_energy_eV_per_atom": -0.849, "structure_is_from": "the Materials Project"}], "energy_above_that_mixture_meV_per_atom": 25}, "structure": {"cell": {"a": 3.246, "c": 15.867}, "sites": [["Sc", "1a", 0, 0, 0], ["Sc", "2g", 0, 0, 0.1974], ["Sc", "2g", 0, 0, 0.392], ["Ru", "2h", 0.5, 0.5, 0.1012], ["Ru", "2h", 0.5, 0.5, 0.3027], ["Ge", "1d", 0.5, 0.5, 0.5]], "relaxed_in": "r²SCAN", "before_relaxation": {"source": "a calculated one from the Open Quantum Materials Database", "space_group": "P4/mmm", "cell": {"a": 3.263, "c": 15.925}, "sites": [["Sc", "1a", 0, 0, 0], ["Sc", "2g", 0, 0, 0.1975], ["Sc", "2g", 0, 0, 0.3925], ["Ru", "2h", 0.5, 0.5, 0.1012], ["Ru", "2h", 0.5, 0.5, 0.3032], ["Ge", "1d", 0.5, 0.5, 0.5]]}}, "notes_on_the_results": {"notes": ["The relaxed crystal is itself among the listed phases, one from OQMD.", "No lower state came from starting with parallel or opposed spins."]}, "run_times": {"relaxation_and_ground_state": ["The learned potential PET-MAD, first guess at the structure, which DFT may not use (10 atoms): 13 s on 4 vCPUs (Intel Xeon).", "r²SCAN single point, 9 runs (10 atoms): from 11 s (256 k-points, light settings) to 26 s (256 k-points, spin-polarised, light settings) on 4 vCPUs (AMD EPYC), summing to 2.8 min.", "r²SCAN single point, 2 runs (20 atoms, 128 k-points, spin-polarised, light settings): 11 to 13 s each on 16 vCPUs (AMD EPYC).", "r²SCAN relaxation (10 atoms, 256 k-points, 5 steps): 9 s on 16 vCPUs (AMD EPYC).", "r²SCAN single point with band energies (10 atoms, 288 k-points, bands at 141 k-points): 8 s on 16 vCPUs (AMD EPYC).", "Together these used 23 vCPU-minutes."]}}